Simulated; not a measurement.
{"formula": "BaHfV2O8", "space_group": "P-3m1", "property": "band gap", "method": {"name": "HSE06, without phonons or spin–orbit coupling, but for the values that name the coupling", "program": "dft"}, "notes": ["The change that spin–orbit coupling makes to the gap is from HSE06 made self-consistent with it."], "structure": {"cell": {"a": 5.615, "c": 7.291}, "sites": [["Ba", "1a", 0, 0, 0], ["Hf", "1b", 0, 0, 0.5], ["V", "2d", "1/3", "2/3", 0.2482], ["O", "2d", "1/3", "2/3", 0.0231], ["O", "6i", 0.1644, 0.8356, 0.3215]], "relaxed_in": "r²SCAN", "starting_structure": "a calculated one, made by putting other elements into a structure from the Materials Project or the Crystallography Open Database and relaxing it with the learned potential PET-OMat"}, "values": {"band_gap_eV": 4.69, "gap_type": "direct", "valence_top_at": "Γ", "conduction_bottom_at": "Γ", "least_direct_gap_eV": 4.69, "band_gap_with_spin_orbit_eV": 4.65, "least_direct_gap_with_spin_orbit_eV": 4.65}, "ground_state": {"method": "r²SCAN", "program": "dft", "energy_above_hull_meV_per_atom": 0, "band_gap_eV": 3.54, "band_gap_with_spin_orbit_eV": 3.5, "magnetic_order": "none"}, "notes_on_the_results": {"on_the_method": {"known_error": "In our tests on 35 oxides of early transition metals to which it gave over 4 eV, HSE06's gap was always wider than the measured one, mostly an edge of absorption, by 1.0 eV on average."}}, "run_times": {"this_property": ["HSE06 single point with band energies (12 atoms, 36 k-points, bands at 3 k-points): 27 s on 16 vCPUs (Intel Xeon).", "HSE06 single point (12 atoms, 18 k-points): 5 s on 16 vCPUs (Intel Xeon).", "HSE06+SOC single point (12 atoms, 18 k-points): 29 s on 16 vCPUs (AMD EPYC).", "Together these used 16 vCPU-minutes."]}}